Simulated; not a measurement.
{"formula": "SrCu2O2", "space_group": "I4_1/amd", "property": "point defect", "of": {"defect": "O vacancy"}, "method": {"name": "r²SCAN supercell at one k-point, searched from several starting structures in PBEsol, corrected for its size, and set against HSE06's band edges", "program": "VASP 6.6.1, with our DFT code for the band edges and the permittivity, and pydefect 0.10.1 for the correction", "known_error": "Seven anion vacancies' levels were 0.6 eV from measured ones on average; formation energies were 0.5 eV off for Schottky and Frenkel pairs, nearly all in halides, and a like calculation of neutral oxygen vacancies was 0.8 eV off."}, "notes": ["Charges from +2 to −4 were calculated, in a supercell of 50 atoms whose images lie 9.8 Å apart. There, at one mean-value k-point, away from Γ, VASP relaxed 18 defect structures with PBEsol, and then, with r²SCAN, the best at each charge that the defect held. A relaxation stops, often at its first step in the second functional, once it is predicted to gain under 4 meV more in the first or 8 meV in the second, and that gain is counted. One that runs out of steps may have up to 50 meV left. The size correction (after Kumagai and Oba) uses a static permittivity of 8.8 to 15.9 by axis.", "O₂ is taken as no richer than at 1000 K and 1 bar, and all else is at 0 K.", "The remaining notes are on the crystal's structure and ground state.", "r²SCAN binds monovalent Cu in oxides too weakly against divalent Cu and the metal, by about 0.1 eV for each Cu atom in our test against measurement. So it makes Cu₂O unstable against CuO and Cu, though the real one is stable.", "r²SCAN puts Cu's and Ag's filled d levels too high, so such a compound's gap is typically 0.8 to 1.5 eV too narrow, and can close."], "caution": "Some of these results are doubtful; see the notes after them.", "structure": {"origin_choice": 2, "cell": {"a": 5.459, "c": 9.795}, "sites": [["Sr", "4a", 0, 0.75, 0.125], ["Cu", "8d", 0, 0, 0.5], ["O", "8e", 0, 0.25, 0.1251]], "relaxed_in": "r²SCAN", "starting_structure": "a calculated one from the Materials Project"}, "values": {"host_band_gap_eV": 3.19, "stable_charges": [2, 1, 0, -2], "further_charges_may_be_stable": true, "transition_levels": [{"charges": "+2/+1", "above_valence_band_eV": 0.55, "below_conduction_band_eV": 2.64}, {"charges": "+1/0", "above_valence_band_eV": 0.96, "below_conduction_band_eV": 2.23}, {"charges": "0/-2", "above_valence_band_eV": 3.14, "below_conduction_band_eV": 0.05}], "formation_energy_with_fermi_level_at_valence_band_top_eV": {"+2": 1.07, "+1": 1.62, "0": 2.59, "-1": 5.76, "-2": 8.87, "-3": 12.24, "-4": 15.49}, "formation_energy_with_fermi_level_in_mid_gap_eV": 2.59, "growth_for_these_energies": {"favours_the_defect": "most", "chemical_potentials_from_elements_at_0_K_eV": {"O": -1.62}, "in_equilibrium_with": ["the phases into which the crystal would decompose, in its place", "elemental Cu", "solid Sr₂CuO₃ from the Materials Project"]}, "opposite_growth": {"chemical_potentials_from_elements_at_0_K_eV": {"O": -1.54}, "in_equilibrium_with": ["the phases into which the crystal would decompose, in its place", "solid SrCuO₂ from the Materials Project", "solid CuO from the Materials Project"], "adds_to_formation_energy_eV": 0.08}, "unpaired_electrons": {"+2": 0, "+1": 1, "0": 0, "-2": 0}, "capture_of_a_carrier": {"charge_before": 1, "captures": "electron", "zero_phonon_line_eV": 2.23, "relaxation_energy_eV": 0.45, "mean_phonon_energy_meV": 28, "huang_rhys_factor": null, "classical_barrier_to_nonradiative_capture_eV": 1.75, "emission_peak_if_radiative_eV": 1.78, "emission_width_at_300_K_eV": 0.38}}, "ground_state": {"method": "r²SCAN", "program": "our DFT code", "energy_above_hull_meV_per_atom": 29, "magnetic_order": "none"}, "notes_on_the_results": {"notes": ["Aligned by the mean electrostatic potential, HSE06's valence-band top lies 0.92 eV below r²SCAN's, and its conduction-band bottom 0.12 eV above r²SCAN's, whose gap is 2.15 eV with the supercell's settings. Unless it is said below, a deep level stays put while those edges move, so its depth changes by that edge's shift.", "The level (0/−2) takes more than one electron at once, but there the charge −1 lies 0.03 eV higher, so near that a negative U isn't shown.", "At a charge of +2, its 2 nearest Cu (at first 1.83 Å away) move about 0.1 Å outwards. At a charge of +1, with one unpaired electron and 47% of the atoms' spin on three Cu and one O, its 2 nearest Cu (at first 1.83 Å away) move about 0.1 Å inwards. At a charge of 0, its 2 nearest Cu (at first 1.83 Å away) move about 0.3 Å inwards. At a charge of −2, its 2 nearest Cu (at first 1.83 Å away) move about 0.3 Å inwards.", "These energies put the crystal 29 meV per atom above its competing phases of other formulas, which is within the functional's error, so it is taken as level with them, which narrows the chemical potentials' range or fixes them.", "At a charge of +1 the defect can capture an electron from the conduction-band bottom, which frees 2.23 eV. The atoms then move, by 6.6 amu^½ Å in mass-weighted distance, and give 0.45 eV to phonons, so the emission peaks at 1.78 eV. Of that relaxation, 0.20 eV is the correction for the cell's size, mostly for the ions' polarisation beyond it. The motion and its forces are only those within the cell. By the forces that set off that motion, the phonons' mean energy is 28 meV, and so the Huang–Rhys factor is 16. That makes the band 0.26 eV wide at half its height in the cold, and 0.38 eV at 300 K. The two states' parabolas cross 1.8 eV up, which is the classical barrier to capture without light. Any error in HSE06's gap passes into these energies. Stiff modes rule the phonons' mean energy, and far softer ones the atoms' motion, so that Huang–Rhys factor can't be trusted. In our tests in GaN, this method's emission peaks were 0.15 to 0.9 eV too low.", "That near the conduction-band bottom, and at so high a charge, (0/−2) may not lie in the gap at all, given the error of the correction for the cell's size.", "At a charge of −3 and −4, where it isn't stable, the last carriers may be the band's own, which only so small a cell holds near the defect. The size correction reaches 2.7 eV, so the energy at a charge of −3 and −4 is less sure. The level (+2/+1) lies inside r²SCAN's own valence band, and would leave the gap if it moved with that edge to HSE06's. The level (0/−2) lies inside r²SCAN's own conduction band, and would leave the gap if it moved with that edge to HSE06's. HSE06 often makes so wide a gap too narrow, by a few tenths of an eV or, in the widest, by over 2 eV, so levels may lie further from one edge or both than is given, and one just inside the true gap may be missed. The edges' error also passes into the formation energies of charged states, and of those with a shallow or localised carrier."]}, "run_times": {"this_property": ["Our DFT code, r²SCAN single point (10 atoms, 75 k-points): 5 s on 4 vCPUs (Intel Xeon Platinum 8488C).", "Our DFT code, HSE06 single point (10 atoms, 75 k-points): 12 s on 16 vCPUs (AMD EPYC).", "Our DFT code, r²SCAN single point with band energies (10 atoms, 147 k-points, bands at 4 k-points): 7 s on 4 vCPUs (AMD EPYC).", "Our DFT code, r²SCAN DFPT Γ-point phonons, permittivity and Born charges with their ground state (10 atoms, 5×5×5 k-mesh, further k-points of its own for the field's response): 24 s on 16 vCPUs (AMD EPYC).", "pydefect, finite-size charge corrections, 21 runs: 2 to 3 s each on 4 vCPUs, summing to 49 s.", "Its runs, timed or not, include those on the perfect crystal, and any on an element, but not those behind its hull of competing phases."]}}